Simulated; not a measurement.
{"formula": "In2Sn3S7", "space_group": "P2_1/m", "property": "electronic permittivity and Born charges", "method": {"name": "HSE06 perturbation theory, with the ions held, on the structure from r²SCAN", "program": "dft", "known_error": "In our tests of HSE06 on 19 crystals without moments, the electronic permittivity was typically 2% from the measured one, and at worst 35% too low."}, "notes": ["Those differ slightly, which adds to the error of any difference between the runs, and can by itself fail a check.", "The structure's stability wasn't tested in HSE06.", "The values leave out spin–orbit coupling."], "caution": "Some of these results are doubtful; see the notes after them.", "values": {"electronic_permittivity": null, "refractive_index": null, "principal_refractive_indices": null, "birefringence": null, "reflectance_below_the_gap": null, "electronic_polarisability_Å3_per_formula_unit": null, "electronic_permittivity_tensor": null, "born_charges_e": null}, "structure": {"cell": {"a": 11.529, "b": 3.791, "c": 13.237, "beta": 105.67}, "sites": [["In", "2e", 0.0193, 0.25, 0.1247], ["In", "2e", 0.9717, 0.25, 0.6095], ["Sn", "2e", 0.302, 0.25, -0.0152], ["Sn", "2e", 0.3414, 0.25, 0.7202], ["Sn", "2e", 0.3894, 0.25, 0.389], ["S", "2e", 0.1053, 0.25, 0.8191], ["S", "2e", 0.1555, 0.25, 0.3275], ["S", "2e", 0.5892, 0.25, 0.734], ["S", "2e", 0.6037, 0.25, 0.1266], ["S", "2e", 0.6195, 0.25, 0.475], ["S", "2e", 0.8603, 0.25, 0.9394], ["S", "2e", 0.8833, 0.25, 0.4104]], "relaxed_in": "r²SCAN", "starting_structure": "a calculated one from the Materials Project"}, "ground_state": {"method": "r²SCAN", "program": "dft", "energy_above_hull_meV_per_atom": 41, "magnetic_order": "none"}, "notes_on_the_results": {"notes": ["The numbers that follow are only as calculated, and are too unsure to count as results. The response to a field didn't converge with the k-points of our usual mesh, and no finer one was run.", "Electronic permittivity ε∞, with the ions held: 9.07 along b, and from 7.91 to 9.35 in the plane of a and c, with a mean of 8.78. Well below the gap and above the vibrations, the mean gives a refractive index of 2.963, and the birefringence is 0.245.", "Born charges in e, as means over directions, with their range over an element's sites: In +3.75 to +3.88, Sn +3.86 to +4.64, S −3.61 to −2.50.", "Where the gap without exact exchange is narrow or closed, as it is here, HSE06's electronic permittivity can be far off.", "The remaining notes are on the crystal's structure and ground state.", "At its size, the gap in r²SCAN is typically 20 to 40% too narrow, by our tests, and can be under half the real one."]}, "run_times": {"this_property": ["HSE06 single point (24 atoms, 18 k-points): 29 s on 16 vCPUs (AMD EPYC).", "HSE06 DFPT permittivity and Born charges with their ground state (24 atoms, 18 k-points): 30 min on 32 vCPUs (Intel Xeon).", "r²SCAN DFPT permittivity and Born charges with their ground state (24 atoms, 18 k-points): 3.4 min on 16 vCPUs (Intel Xeon).", "r²SCAN DFPT permittivity and Born charges with their ground state (24 atoms, 72 k-points, further k-points of its own for the field's response): 2.1 min on 16 vCPUs (AMD EPYC).", "Together these used 17 vCPU-hours."]}}